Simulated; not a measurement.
{"formula": "RbTlAgI3", "space_group": "P2_1/m", "property": "orbital make-up of the electronic states", "method": {"name": "r²SCAN+rVV10, with Löwdin's projections of the states", "program": "our DFT code", "known_error": "In our tests on 61 crystals, our DFT code and VASP agreed within 0.05 eV on a centre and 1 point on a share nine times in ten, but another choice of orbitals often changes a share by 10 to 60% of itself, and typically moves a centre by 0.1 eV, or by 0.3 for an early metal's d and 0.7 for a metal's p."}, "notes": ["Our DFT code projects the states on free atoms' orbitals, made orthogonal by Löwdin's method, and our own script averages over energy, so counts and shares are approximate.", "A shell's centre is the mean energy of the middle 80% of its filled states, over all its element's atoms, and its marks are the means around their 10% and 90% points. Its count includes its share of the bonds, so a formally empty shell has one too.", "Energies are from the valence-band top, and states are counted down to −12 eV, or −17 for Rb 4p, Tl 6s, Tl 6p and I 5p. A shell may have gaps between its marks, so its centre is a mean and needn't be a level. Weight in a distant band can pull a mark far out, and the centre too.", "The shares of the highest filled and the lowest empty state are means over any states that are degenerate with them. Those within 0.3 eV can differ, since a flatter band nearby can outweigh that state.", "These states are calculated without spin–orbit coupling, which would split I 5p, Rb 4p and Tl 6p.", "The remaining notes are on the crystal's structure and ground state.", "r²SCAN+rVV10 puts Cu's and Ag's filled d levels too high, so such a compound's gap is typically 1 to 2 eV too narrow, and can close.", "With spin–orbit coupling a gap in r²SCAN+rVV10 is usually too narrow, so it needn't be nearer the real one than the gap without."], "caution": "Some of these results are doubtful; see the notes after them.", "values": {"filled_shells": {"Rb 4p": {"electrons_per_atom": 6.0, "centre_eV": -9.91, "lower_mark_eV": -10.1, "upper_mark_eV": -9.8}, "Tl 6s": {"electrons_per_atom": 2.0, "centre_eV": -3.78, "lower_mark_eV": -4.6, "upper_mark_eV": -0.3}, "Tl 6p": {"electrons_per_atom": 0.9, "centre_eV": null, "lower_mark_eV": null, "upper_mark_eV": -0.8}, "Ag 4d": {"electrons_per_atom": 9.9, "centre_eV": -2.88, "lower_mark_eV": -3.7, "upper_mark_eV": -1.1}, "I 5p": {"electrons_per_atom": 5.5, "centre_eV": -1.25, "lower_mark_eV": -3.5, "upper_mark_eV": -0.3}}, "shares_within_0.3_eV_of_the_valence_band_top_percent": {"I 5p": 78, "Tl 6s": 11, "Ag 4d": 8, "Tl 6p": 1, "the rest": 2}, "shares_within_0.3_eV_of_the_conduction_band_bottom_percent": {"Tl 6p": 25, "I 5p": 23, "Tl 6s": 1, "the rest": 51}, "shares_of_the_highest_filled_state_percent": {"I 5p": 78, "Tl 6s": 14, "Ag 4d": 6, "Tl 6p": 1, "the rest": 2}, "shares_of_the_lowest_empty_state_percent": {"Tl 6p": 29, "I 5p": 21, "the rest": 49}}, "structure": {"cell": {"a": 10.402, "b": 4.608, "c": 10.673, "beta": 97.99}, "sites": [["Rb", "2e", 0.1775, 0.25, 0.1457], ["Tl", "2e", 0.1983, 0.25, 0.6606], ["Ag", "2e", 0.5792, 0.25, 0.5694], ["I", "2e", 0.5085, 0.25, 0.2999], ["I", "2e", 0.8334, 0.25, 0.1109], ["I", "2e", 0.856, 0.25, 0.5984]], "relaxed_in": "r²SCAN+rVV10", "starting_structure": "a calculated one from the Alexandria database"}, "ground_state": {"method": "r²SCAN+rVV10", "program": "our DFT code", "energy_above_hull_meV_per_atom": 48, "magnetic_order": "none"}, "notes_on_the_results": {"notes": ["Part of Tl 6p lies far down, among the s bands, which pull its lower mark down to −11.5 eV, and can pull its centre too, which comes out at −3.13 eV, so neither is given as a value.", "The highest energy at which Rb 4p holds most of the states is −9.75 eV, and the next band begins 5.05 eV above that.", "The rest of the states lies in shells that aren't named, such as most elements' outer s, or in no orbital, as between the atoms. At the conduction-band bottom it is so large that the named shells are a poor description. Most metals' empty p shells aren't projected on, so their neighbours' counts and shares take in part of that weight."]}, "run_times": {"this_property": ["Our DFT code, r²SCAN+rVV10 single point with density of states (12 atoms, 54 k-points, 432-point k-mesh for the density of states): 51 s on 16 vCPUs (Intel Xeon)."]}}